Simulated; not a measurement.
{"formula": "AgMnSe2", "space_group": "Pm", "property": "magnetic ground state among collinear orders", "method": {"name": "r²SCAN", "program": "dft", "known_error": "On insulators without a U in our tests, it told rightly whether a magnet has a net moment or is an antiferromagnet in 124 of 135, missed measured ordered moments by 0.4 μB on average, and gave an order to 9 of 22 that really have none. Its competing phases and elements may have used any of our builds. Put on one zero, their energies agreed within 0.13 meV per atom in nine of ten, but about one magnetic run in fifty ended in another state."}, "notes": ["The moments are spins alone, and a site's is that within a sphere whose radius is about 0.4 of its atom's shortest bond.", "A label such as Mn1 counts that element's sites, in the structure's order."], "caution": "Some of these results are doubtful; see the notes after them.", "values": {"magnetic_order": "ferrimagnetic", "kind_of_order_is_decided_in_this_method": true, "net_moment_μB_per_formula_unit": 0.0, "site_moments_μB": {"Mn1": 3.68, "Mn2": -3.66, "Se1": 0.08, "Se2": 0.11, "Se3": -0.11, "Se4": -0.08}, "list_of_orders": [{"order": "the ground state's order (spins opposed in all of the Mn1–Mn2 pairs at 3.44 Å, all at 5.55 Å and none of the Mn1–Mn1 pairs at 6.33 Å)", "energy_meV_per_magnetic_atom": -88}, {"order": "spins opposed in all of the Mn1–Mn2 pairs at 3.44 Å, all at 5.55 Å and all of the Mn1–Mn1 pairs at 6.33 Å", "energy_meV_per_magnetic_atom": -87}, {"order": "spins opposed in all of the Mn1–Mn2 pairs at 3.44 Å, none at 5.55 Å and none of the Mn1–Mn1 pairs at 6.33 Å", "energy_meV_per_magnetic_atom": -81}, {"order": "parallel spins", "energy_meV_per_magnetic_atom": 0}]}, "structure": {"cell": {"a": 6.33, "b": 3.537, "c": 8.003, "beta": 100.76}, "sites": [["Ag", "1a", 0, 0, 0], ["Ag", "1b", 0.3753, 0.5, 0.1438], ["Mn", "1a", 0.0455, 0, 0.375], ["Mn", "1b", 0.1362, 0.5, 0.7275], ["Se", "1a", 0.381, 0, 0.8779], ["Se", "1a", 0.8633, 0, 0.6441], ["Se", "1b", 0.3188, 0.5, 0.4606], ["Se", "1b", 0.8234, 0.5, 0.2014]], "relaxed_in": "r²SCAN", "starting_structure": "a calculated one from the Alexandria database"}, "ground_state": {"method": "r²SCAN", "program": "dft", "energy_above_hull_meV_per_atom": 37}, "notes_on_the_results": {"notes": ["By their coarse meshes of k-points, the list's energies can be several meV off.", "Another structure of this formula, one built by analogy with a form of AgCrSe₂, in space group R3m, lies 7 meV per atom below the crystal.", "Its opposed Mn moments are equal, as in an antiferromagnet, and it counts as ferrimagnetic only because no symmetry relates their sites. Spins are opposed in all of the Mn1–Mn2 pairs at 3.29 Å and in none of the Mn1–Mn1 pairs at 3.54 Å.", "This is the lowest state found from 11 collinear starts. The list's distances and energies, per Mn, are from rougher runs with fewer k-points, on the structure relaxed from parallel spins. With the two compared states relaxed and with the full k-points, this state lies 107 meV per Mn below parallel spins. The list leaves out further states, from −80 up. In the list, the states at −87 and 0 are metals.", "Calculated moments can open a gap as narrow as this crystal's in one that is really a metal, as r²SCAN's do in TaSe₂, though a real gap may also be wider."]}}